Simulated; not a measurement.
{"formula": "Ca2MgFeSi4O12", "space_group": "C2", "property": "a calculation that gave no result", "of": {"calculation": "piezoelectricity"}, "method": {"name": "piezoelectricity, for the crystal as relaxed in r²SCAN+U (U = 2.5 eV on Fe)", "program": "dft"}, "notes": ["Perturbation theory here doesn't take r²SCAN+U with spin. So this calculation moves atoms for the vibrations and the Born charges, and takes the electronic permittivity from HSE06, or failing that from PBEsol. It also repeats the whole in PBEsol, for comparison.", "The remaining notes are on the crystal's structure and ground state.", "In our tests on oxides, the gap in r²SCAN with a U missed measured ones by 0.5 eV on average, and was about as often too wide as too narrow.", "r²SCAN+U can choose the wrong magnetic order, or give one to a crystal that really has none."], "structure": {"cell": {"a": 9.8, "b": 8.974, "c": 5.265, "beta": 105.48}, "sites": [["Ca", "2a", 0, 0, 0], ["Ca", "2b", 0, 0.6004, 0.5], ["Mg", "2a", 0, 0.39, 0], ["Fe", "2b", 0, 0.2064, 0.5], ["Si", "4c", 0.2119, 0.7047, 0.0156], ["Si", "4c", 0.2136, 0.8905, 0.5183], ["O", "4c", 0.1165, 0.3897, 0.3915], ["O", "4c", 0.1186, 0.211, 0.9053], ["O", "4c", 0.1363, 0.5493, 0.9274], ["O", "4c", 0.1382, 0.0457, 0.4274], ["O", "4c", 0.1482, 0.816, 0.7516], ["O", "4c", 0.1511, 0.7797, 0.2543]], "relaxed_in": "r²SCAN+U (U = 2.5 eV on Fe)", "starting_structure": "a calculated one from the Materials Project"}, "ground_state": {"method": "r²SCAN+U", "program": "dft", "energy_above_hull_meV_per_atom": 1, "magnetic_order": "antiferromagnetic"}, "notes_on_the_results": {"notes": ["Under a small strain the magnetic atoms' orbitals changed their filling, so the response couldn't be followed."]}, "run_times": {"this_calculation": ["r²SCAN+U finite-difference Γ-point phonons with their ground state (40 atoms, 24 k-points, spin-polarised): 30 min on 16 vCPUs (AMD EPYC).", "r²SCAN+U single point with Berry-phase polarisation, 69 runs (40 atoms, 45 k-points, spin-polarised): 16 s to 2.3 min each on 16 vCPUs, summing to 72 min.", "HSE06 single point (40 atoms, 6 k-points, spin-polarised): 4.3 min on 16 vCPUs (AMD EPYC).", "HSE06 DFPT permittivity and Born charges with their ground state (40 atoms, 6 k-points, spin-polarised): 12 min on 32 vCPUs (AMD EPYC).", "Together these used 35 vCPU-hours."]}}